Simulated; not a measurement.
{"formula": "Mg2MoO4(SeO3)", "space_group": "P2_1", "property": "relaxed structure and formation energy", "method": {"name": "r²SCAN", "program": "dft", "known_error": "On oxides and halides in our tests, it missed measured formation enthalpies by 0.07 eV per atom and volumes by 1% on average. Its competing phases and elements may have used any of our builds. Put on one zero, their energies agreed within 0.13 meV per atom in nine of ten, but about one magnetic run in fifty ended in another state."}, "notes": ["A learned potential took the relaxation's first steps, and DFT finished it. No distortion of lower symmetry was looked for, except any that an order of spins or orbitals brings, so the crystal may be unstable against one.", "The hull is built from a list of measured and predicted phases of these elements, in the same method. Most of those were relaxed by a learned potential and then loosely by DFT, which in a few left the potential's cell as it was.", "In our tests the cohesive energies of 22 transition metals missed by 0.4 eV per atom on average, and a compound carries its elements' errors in proportion.", "A label such as Mg1 counts that element's sites, in the structure's order.", "The formation energy is relative to hcp Mg, bcc Mo, trigonal Se and O₂ molecules.", "Our list of phases has no other structure of this formula, so none was compared.", "In a wide-gap oxide of Ti, V, Nb, Ta, Mo or W, the gap in r²SCAN is typically 0 to 15% below the measured edge of absorption, by our tests."], "structure": {"cell": {"a": 5.259, "b": 8.415, "c": 6.943, "beta": 97.98}, "sites": [["Mg", "2a", 0.0386, 0, 0.2677], ["Mg", "2a", 0.4356, 0.8242, 0.0109], ["Mo", "2a", 0.4168, 0.3283, 0.4861], ["Se", "2a", 0.0391, 0.1293, 0.8781], ["O", "2a", 0.1604, 0.6592, 0.949], ["O", "2a", 0.1888, 0.3107, 0.8736], ["O", "2a", 0.1999, 0.4781, 0.5301], ["O", "2a", 0.254, 0.1461, 0.4573], ["O", "2a", 0.2651, 0.0346, 0.0375], ["O", "2a", 0.3276, 0.8202, 0.3106], ["O", "2a", 0.4693, 0.8696, 0.7339]], "relaxed_in": "r²SCAN", "before_relaxation": {"source": "a guess, made by putting other elements into another crystal's structure, and relaxing or resizing it with learned potentials", "space_group": "P2_1", "cell": {"a": 5.259, "b": 8.404, "c": 6.941, "beta": 98.09}, "sites": [["Mg", "2a", 0.04, 0, 0.2673], ["Mg", "2a", 0.4353, 0.825, 0.0128], ["Mo", "2a", 0.4166, 0.3293, 0.485], ["Se", "2a", 0.0391, 0.1308, 0.8777], ["O", "2a", 0.1613, 0.6589, 0.9495], ["O", "2a", 0.1875, 0.3132, 0.8751], ["O", "2a", 0.196, 0.4772, 0.5291], ["O", "2a", 0.2558, 0.1462, 0.4554], ["O", "2a", 0.2663, 0.0361, 0.0372], ["O", "2a", 0.3296, 0.8202, 0.3094], ["O", "2a", 0.4674, 0.871, 0.7342]]}}, "values": {"formation_energy_eV_per_atom": -2.167, "energy_above_hull_meV_per_atom": 5, "cohesive_energy_eV_per_atom": 5.03, "band_gap_eV": 4.32, "gap_is_direct": false, "least_direct_gap_eV": 4.36, "density_g_per_cm3": 3.66, "volume_Å3_per_atom": 13.83, "magnetic_order": "none", "dimensions_of_bonding": 3, "is_polar": true, "nearest_neighbours_Å": {"Se–O": 1.71, "Mo–O": 1.75, "Mg–O": 1.99}, "neighbours": {"Mg1": "6 O at 2.02 to 2.17 Å", "Mg2": "5 O at 1.99 to 2.23 Å [MgO₅ trigonal bipyramid; 1 more O at 2.95 Å]", "Mo": "4 O (3 at 1.75 and 1 at 1.81 Å) [MoO₄ tetrahedron]", "Se": "3 O (1 at 1.71 and 2 at 1.72 Å) [SeO₃ trigonal pyramid]", "O1, O2 and O5": "1 Se at 1.71 to 1.72 Å and 2 Mg at 2.01 to 2.17 Å", "O3, O4 and O7": "1 Mo at 1.75 Å and 1 Mg at 1.99 to 2.03 Å", "O6": "1 Mo at 1.81 Å and 2 Mg at 2.14 and 2.23 Å"}, "shortest_distances_of_other_pairs_Å": {"Mg–Mg": 3.28, "Mg–Mo": 3.44}, "lowest_mixture_of_other_formulas": [{"formula": "MgMoO4", "space_group": "C2/m", "share_of_atoms": 0.545, "formation_energy_eV_per_atom": -2.492, "structure_is_from": "the Materials Project"}, {"formula": "MgSeO3", "space_group": "C2/c", "share_of_atoms": 0.455, "formation_energy_eV_per_atom": -1.79, "structure_is_by_analogy": true}], "energy_above_that_mixture_meV_per_atom": 5}, "notes_on_the_results": {"notes": ["Through its 6 O, Mg1 shares edges with 1 Mg and 1 Se, and corners with 2 Mg (Mg–O–Mg 126 to 147°), 3 Mo and 1 Se. Through its 5 O, Mg2 shares an edge with 1 Mg, and corners with 2 Mg (Mg–O–Mg 126 to 147°), 2 Mo and 3 Se. Through its 4 O, Mo shares corners with 5 Mg. Through its 3 O, Se shares an edge with 1 Mg, and corners with 4 Mg.", "The relaxed crystal is itself among the listed phases, one built by analogy with a form of Zn₂MoSeO₇.", "No moments survive from a start with parallel spins.", "The band gap is indirect, from the zone-boundary point k = (0.5, 0, −0.5) to the zone-boundary point k = (0, 0.5, 0.5). The least direct gap lies at the zone-boundary point k = (0.5, 0, −0.5). Here k is in the reciprocal axes of the conventional cell."]}, "run_times": {"relaxation_and_ground_state": ["The learned potential PET-MAD, first guess at the structure, which DFT may not use (22 atoms): 12 s on 4 vCPUs (Intel Xeon).", "r²SCAN single point (22 atoms, 36 k-points, spin-polarised): 42 s on 4 vCPUs (AMD EPYC).", "r²SCAN single point (22 atoms, 126 k-points): 15 s on 16 vCPUs (AMD EPYC).", "r²SCAN relaxation (22 atoms, 36 k-points, 6 steps): 16 s on 16 vCPUs (AMD EPYC).", "r²SCAN single point with band energies, 2 runs (22 atoms, 36 k-points): 18 s (bands at 43 k-points) and 21 s (bands at 95 k-points) on 16 vCPUs (AMD EPYC).", "r²SCAN single point with band energies (22 atoms, 36 k-points, bands at 10 k-points): 27 s on 4 vCPUs (AMD EPYC).", "Together these used 24 vCPU-minutes."]}}